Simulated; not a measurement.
{"material": "amorphous SiO₂/largely crystalline HfO₂ with an oxide layer of 75% Li and 25% Pb", "family": "dipole layers between amorphous silica and largely crystalline hafnia", "design": {"dopant": "Li", "codopant": "Pb", "share": 25}, "added_cations_1e14_per_cm2": {"Li": 5.44, "Pb": 1.81}, "method": "Learned potentials made this structure. NEP89 quenched the two films, and PET-MAD relaxed them, and then, with every mass set to 25 u, melted the middle of the stack at 5000 K, held it at 3200 K for 4.5 ps, cooled it to 1400 K in 9 ps and then to 100 K, and relaxed it. r²SCAN at 500 eV (PAW, Γ point, dipole correction) then relaxed it for up to 12 steps, towards 0.12 eV/Å. Atoms tagged 0 stayed where the potentials put them, and those tagged 2 moved as one body. The undoped stacks' and crystalline oxides' values were calculated beforehand in the DFT code, with the same PAW files. A threshold shift is the vacuum step of a blank, which is the same stack with a layer of HfO₂, less this stack's.", "check_against_measurements": "This method missed its check: for six elements, differences between mean shifts were 0.32 V off, where 0.25 was allowed and predicting no change gives 0.44. That supports a large change's direction, and not its size. The other quantities are unchecked. No measured shift was compared for Li. No measured shift was compared for Pb.", "limits": "There is no silicon channel, gate metal or fixed charge, and the layer was put at the interface by hand. The potentials have no explicit long-range electrostatics. PET-MAD's energies favour large dipoles more than r²SCAN's do, so it probably exaggerates differences between layers. The slab's free faces can set its gap. The melt's height is fixed by an assumed volume for each oxide, which the added thickness mostly repeats.", "note": "This is one small glass. Its step scatters from glass to glass by 0.6 to 1.2 V, depending on the layer, so only the mean of many is a prediction. A state's shares are as the DFT code divides it among the atoms, and another division would give other shares.", "zero_of_the_shifts": "The blank only adds HfO₂ to HfO₂, which should shift nothing, yet its vacuum step lies 0.26 ± 0.05 V from that of the stack with no layer, for an unknown cause. So the zero of these shifts is unsure by about that much, and those from the blank were mostly more negative than the measured ones.", "threshold_shift_of_all_cells_V": {"mean": -0.996, "standard_error": 0.079, "cells": 126, "mean_from_the_stack_with_no_layer": -0.726}, "r2SCAN": {"vacuum_step_hafnia_less_silica_eV": -0.644, "slab_gap_eV": 3.934, "highest_filled_state_shares": {"O": 0.95, "Si": 0.0, "Hf": 0.05, "Li": 0.0, "Pb": 0.0}, "lowest_empty_state_shares": {"O": 0.39, "Si": 0.03, "Hf": 0.01, "Li": 0.06, "Pb": 0.52}, "threshold_shift_V": -1.742, "largest_force_left_eV_per_angstrom": 0.535, "dopants": {"Li": {"effective_coordination_number": 2.89, "oxygen_bond_angstrom": 1.981, "share_of_its_oxygens_on_Si": 0.88, "share_of_its_oxygens_on_Hf": 0.35}, "Pb": {"effective_coordination_number": 3.67, "oxygen_bond_angstrom": 2.391, "share_of_its_oxygens_on_Si": 1.0, "share_of_its_oxygens_on_Hf": 0.17}}, "Si_O_Si_bridges": 40, "oxygens_on_one_Si": 16, "O_O_bonds": 0}, "structure_from_the_learned_potentials": {"cell_angstrom": [10.5, 10.5, 28.0], "elements": "O Si Si Si O O O Si O O O Si Si O Si O Si Si Si O Si O O Si O O O Si Si O O O O O Si O O Si O O Si O O O O Si O O Si O O O O Si O Si O O O Si Si O O Si O O O O O O O O Hf O O Hf O O O O Hf O O Hf Hf O Hf O O O Hf O Hf O O O O O Hf O Hf O O O Hf O O Hf O O Hf Hf O O Hf O O O O Hf Hf O O O O Hf O Hf O O Hf O O O Hf O O O Hf O Hf O O Hf Li Li Pb O Li Pb O O O Li O Li Li", "tags": "1110001111100100011011100101100111000101100000110010101100000111001000012121221112122112221111122121211122121111212222112211112222121122222211211111111111111", "positions_angstrom": [[2.272, 5.13, 15.79], [3.113, 3.756, 15.758], [6.407, 7.374, 9.308], [1.159, 3.825, 6.108], [6.919, 7.622, 6.124], [6.469, 1.469, 6.345], [10.156, 4.028, 10.047], [9.014, 3.434, 11.131], [10.115, 10.37, 13.085], [7.806, 0.416, 11.754], [3.901, 10.0, 11.399], [8.874, 3.632, 6.433], [10.361, 4.846, 8.609], [2.634, 1.801, 11.932], [3.841, 4.795, 5.912], [1.033, 4.197, 7.695], [7.846, 0.888, 7.022], [7.746, 0.963, 10.184], [4.796, 9.923, 10.026], [4.77, 3.497, 5.513], [7.905, 6.305, 11.766], [9.584, 0.843, 10.111], [0.782, 1.33, 14.984], [8.081, 8.376, 7.007], [1.217, 0.791, 8.345], [8.344, 4.722, 11.823], [1.856, 8.238, 7.525], [6.897, 0.407, 15.224], [0.34, 0.032, 9.54], [8.982, 2.022, 6.727], [10.392, 9.069, 8.977], [6.88, 6.602, 13.008], [5.153, 4.686, 12.607], [9.046, 7.353, 11.721], [2.26, 1.358, 7.242], [3.602, 4.779, 7.511], [3.718, 9.927, 8.735], [8.904, 0.927, 12.838], [2.317, 4.683, 5.319], [7.767, 2.668, 10.349], [2.482, 0.199, 11.852], [7.567, 8.204, 8.567], [1.594, 2.268, 6.093], [10.159, 4.002, 5.482], [4.715, 6.122, 5.59], [6.066, 3.047, 6.396], [3.289, 3.155, 14.3], [5.408, 8.381, 10.097], [0.318, 7.854, 8.001], [0.245, 6.421, 8.775], [0.593, 9.026, 15.14], [8.157, 9.908, 6.466], [1.395, 10.257, 10.743], [4.162, 3.597, 8.453], [9.479, 2.419, 12.347], [5.609, 5.846, 13.719], [7.372, 3.883, 5.872], [3.384, 2.216, 8.054], [7.768, 0.681, 8.608], [3.17, 9.232, 7.359], [5.41, 7.195, 6.6], [4.083, 3.904, 10.004], [6.911, 6.234, 10.353], [0.798, 10.365, 14.302], [5.585, 6.609, 8.115], [2.811, 0.039, 6.466], [5.949, 0.538, 10.132], [9.612, 7.793, 6.88], [8.996, 4.578, 7.756], [4.389, 8.449, 6.668], [5.712, 3.369, 7.968], [4.363, 6.921, 13.603], [4.214, 0.11, 22.252], [9.867, 0.07, 17.014], [5.686, 0.111, 20.867], [3.253, 0.091, 18.578], [2.922, 8.867, 22.624], [8.207, 7.109, 20.673], [9.593, 8.841, 18.777], [7.046, 8.986, 18.895], [0.57, 1.711, 17.189], [8.21, 3.61, 20.674], [7.109, 7.137, 17.067], [4.214, 3.61, 22.255], [6.798, 5.363, 21.158], [4.366, 8.805, 18.79], [0.601, 5.494, 17.24], [5.682, 7.111, 20.865], [0.115, 1.86, 22.675], [0.115, 8.861, 22.677], [5.814, 1.965, 17.351], [9.628, 5.384, 18.768], [8.572, 3.649, 18.539], [1.91, 0.034, 17.135], [4.483, 3.714, 16.736], [2.961, 0.111, 20.666], [5.362, 8.859, 22.68], [4.589, 7.184, 16.859], [9.466, 3.61, 22.255], [7.308, 0.414, 16.836], [1.548, 5.364, 21.153], [1.784, 1.889, 19.028], [5.835, 1.648, 15.215], [10.179, 3.66, 16.977], [1.552, 1.862, 21.152], [0.43, 7.113, 20.862], [6.258, 9.423, 15.093], [6.802, 1.86, 21.16], [9.598, 1.879, 18.715], [2.27, 2.877, 16.845], [5.787, 8.82, 17.254], [8.498, 7.107, 18.533], [5.686, 3.611, 20.868], [7.093, 5.411, 19.006], [1.55, 8.863, 21.15], [0.435, 0.112, 20.861], [0.113, 5.362, 22.677], [5.36, 5.362, 22.681], [1.92, 7.258, 17.055], [3.198, 3.576, 18.623], [9.464, 7.111, 22.254], [8.212, 0.104, 20.674], [4.373, 1.98, 18.806], [9.903, 7.076, 16.94], [4.364, 5.34, 18.666], [8.511, 0.128, 18.551], [2.959, 3.613, 20.671], [9.469, 0.108, 22.254], [8.173, 5.363, 22.628], [8.175, 1.863, 22.629], [0.567, 8.872, 17.26], [2.919, 5.366, 22.624], [7.06, 1.786, 19.007], [5.901, 5.297, 15.161], [6.8, 8.861, 21.158], [2.955, 7.12, 20.668], [0.434, 3.613, 20.862], [2.923, 1.863, 22.623], [4.211, 7.112, 22.253], [5.363, 1.86, 22.68], [3.248, 7.138, 18.547], [4.78, 0.132, 17.19], [8.173, 8.86, 22.631], [5.901, 5.442, 17.225], [6.512, 4.061, 9.797], [9.772, 8.413, 12.946], [3.71, 5.938, 11.519], [8.095, 0.892, 14.245], [1.742, 2.343, 13.639], [4.956, 2.368, 13.086], [1.805, 5.27, 18.89], [1.832, 8.847, 19.043], [2.147, 10.161, 13.345], [5.342, 8.565, 13.734], [7.081, 3.651, 17.162], [3.136, 6.836, 15.505], [2.684, 2.624, 10.344]]}, "structure_after_r2SCAN": {"cell_angstrom": [10.5, 10.5, 28.0], "elements": "O Si Si Si O O O Si O O O Si Si O Si O Si Si Si O Si O O Si O O O Si Si O O O O O Si O O Si O O Si O O O O Si O O Si O O O O Si O Si O O O Si Si O O Si O O O O O O O O Hf O O Hf O O O O Hf O O Hf Hf O Hf O O O Hf O Hf O O O O O Hf O Hf O O O Hf O O Hf O O Hf Hf O O Hf O O O O Hf Hf O O O O Hf O Hf O O Hf O O O Hf O O O Hf O Hf O O Hf Li Li Pb O Li Pb O O O Li O Li Li", "tags": "1110001111100100011011100101100111000101100000110010101100000111001000012121221112122112221111122121211122121111212222112211112222121122222211211111111111111", "positions_angstrom": [[2.086, 5.32, 15.33], [2.944, 3.961, 15.347], [6.403, 7.386, 9.294], [1.159, 3.825, 6.108], [6.919, 7.622, 6.124], [6.469, 1.469, 6.345], [10.143, 4.046, 10.046], [8.952, 3.475, 11.073], [10.11, 10.39, 12.82], [7.727, 0.416, 11.626], [3.958, 10.01, 11.417], [8.874, 3.632, 6.433], [10.361, 4.846, 8.609], [2.566, 1.788, 11.737], [3.841, 4.795, 5.912], [1.033, 4.197, 7.695], [7.846, 0.888, 7.022], [7.571, 1.073, 10.131], [4.795, 9.941, 9.996], [4.77, 3.497, 5.513], [7.997, 6.386, 11.698], [9.644, 0.937, 10.101], [0.659, 1.414, 14.667], [8.081, 8.376, 7.007], [1.217, 0.791, 8.345], [8.314, 4.77, 11.8], [1.856, 8.238, 7.525], [6.754, 0.422, 14.867], [0.324, 0.039, 9.536], [8.982, 2.022, 6.727], [10.392, 9.069, 8.977], [6.89, 6.78, 12.834], [5.296, 4.713, 12.324], [9.213, 7.338, 11.752], [2.26, 1.358, 7.242], [3.602, 4.779, 7.511], [3.718, 9.927, 8.735], [8.887, 0.928, 12.649], [2.317, 4.683, 5.319], [7.651, 2.741, 10.348], [2.489, 0.181, 11.746], [7.567, 8.204, 8.567], [1.594, 2.268, 6.093], [10.159, 4.002, 5.482], [4.715, 6.122, 5.59], [6.066, 3.047, 6.396], [3.112, 3.522, 13.79], [5.471, 8.456, 10.073], [0.318, 7.854, 8.001], [0.245, 6.421, 8.775], [0.433, 9.063, 14.837], [8.157, 9.908, 6.466], [1.45, 10.14, 10.658], [4.162, 3.597, 8.453], [9.42, 2.459, 12.28], [5.631, 5.946, 13.414], [7.372, 3.883, 5.872], [3.384, 2.216, 8.054], [7.768, 0.681, 8.608], [3.17, 9.232, 7.359], [5.41, 7.195, 6.6], [3.979, 3.847, 10.011], [7.016, 6.297, 10.308], [0.733, 10.423, 14.063], [5.585, 6.609, 8.115], [2.811, 0.039, 6.466], [5.842, 0.672, 10.053], [9.612, 7.793, 6.88], [8.996, 4.578, 7.756], [4.389, 8.449, 6.668], [5.712, 3.369, 7.968], [4.245, 6.86, 13.323], [4.073, 0.239, 21.865], [9.72, 0.196, 16.665], [5.545, 0.24, 20.48], [3.1, 0.224, 18.187], [2.78, 8.996, 22.237], [8.065, 7.238, 20.286], [9.447, 8.967, 18.447], [6.896, 9.104, 18.533], [0.412, 1.85, 16.827], [8.068, 3.739, 20.287], [6.949, 7.284, 16.7], [4.073, 3.739, 21.868], [6.657, 5.492, 20.771], [4.219, 8.94, 18.402], [0.423, 5.64, 16.874], [5.54, 7.24, 20.478], [-0.026, 1.989, 22.288], [-0.027, 8.99, 22.29], [5.668, 2.071, 16.976], [9.485, 5.522, 18.395], [8.431, 3.782, 18.16], [1.755, 0.151, 16.75], [4.311, 3.87, 16.302], [2.819, 0.24, 20.279], [5.221, 8.988, 22.293], [4.432, 7.296, 16.488], [9.325, 3.739, 21.868], [7.104, 0.403, 16.485], [1.406, 5.494, 20.766], [1.642, 2.027, 18.616], [5.763, 1.73, 14.831], [10.017, 3.793, 16.603], [1.41, 1.991, 20.764], [0.289, 7.242, 20.475], [6.009, 9.503, 14.67], [6.66, 1.989, 20.773], [9.442, 2.01, 18.346], [2.104, 3.035, 16.391], [5.628, 8.954, 16.882], [8.332, 7.245, 18.162], [5.545, 3.74, 20.481], [6.962, 5.539, 18.619], [1.409, 8.992, 20.763], [0.294, 0.241, 20.474], [-0.029, 5.491, 22.29], [5.218, 5.491, 22.294], [1.756, 7.375, 16.712], [3.037, 3.71, 18.225], [9.323, 7.24, 21.867], [8.071, 0.233, 20.287], [4.226, 2.127, 18.396], [9.732, 7.219, 16.577], [4.215, 5.451, 18.29], [8.359, 0.244, 18.188], [2.817, 3.742, 20.284], [9.328, 0.237, 21.867], [8.031, 5.492, 22.241], [8.034, 1.992, 22.242], [0.41, 8.995, 16.956], [2.777, 5.496, 22.237], [6.905, 1.875, 18.611], [5.897, 5.378, 14.85], [6.658, 8.99, 20.771], [2.813, 7.249, 20.281], [0.292, 3.742, 20.475], [2.781, 1.992, 22.236], [4.07, 7.242, 21.866], [5.221, 1.989, 22.293], [3.113, 7.258, 18.176], [4.592, 0.267, 16.786], [8.031, 8.989, 22.244], [5.766, 5.576, 16.86], [6.13, 4.4, 10.569], [9.785, 8.386, 13.114], [3.065, 5.242, 12.108], [8.081, 0.839, 14.061], [1.557, 2.406, 13.306], [4.903, 2.36, 12.771], [1.655, 5.385, 18.494], [1.697, 8.985, 18.666], [2.163, 10.199, 13.259], [4.943, 8.727, 13.249], [6.916, 3.749, 16.813], [2.993, 7.024, 15.206], [2.553, 2.478, 10.052]]}, "run_times": ["melt and quench of 2 cells with the learned potential PET-MAD, 64 runs (157 atoms): 3,296 to 5,521 s each on 4 vCPUs (AMD EPYC, Intel Xeon).", "r²SCAN relaxation, 126 runs (157 atoms): 100 to 691 s each on 16 vCPUs (AMD EPYC, Intel Xeon).", "HSE06 single point, 4 runs (157 atoms): 333 to 671 s each on 16 vCPUs (AMD EPYC, Intel Xeon)."]}